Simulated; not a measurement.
{"formula": "Bi2Ge3O9", "space_group": "P6_3/m", "property": "point defect", "of": {"defect": "N on O's site", "site": ["O", "6h", 0.0662, 0.7999, 0.25]}, "method": {"name": "r²SCAN supercell at one k-point, searched from several starting structures in PBEsol, corrected for its size, and set against HSE06's band edges", "program": "VASP 6.6.1, with our DFT code for the band edges and the permittivity, and pydefect 0.10.1 for the correction", "known_error": "Twenty-four acceptors' levels were 0.26 eV from measured ones on average, and mostly too deep; formation energies were 0.5 eV off for Schottky and Frenkel pairs, nearly all in halides, and a like calculation of neutral oxygen vacancies was 0.8 eV off."}, "notes": ["The band edges are HSE06's, by our DFT code, 4.5 eV apart. Aligned by the mean electrostatic potential, HSE06's valence-band top lies 0.55 eV below r²SCAN's, and its conduction-band bottom 0.29 eV above r²SCAN's, whose gap is 3.69 eV with the supercell's settings. These values leave out spin–orbit coupling, which narrows the ground state's gap by 0.15 eV. Unless it is said below, a deep level stays put while those edges move, so its depth changes by that edge's shift.", "Only the nearest neighbours are listed, so longer bonds may be left out.", "The remaining notes are on the crystal's structure and ground state.", "With spin–orbit coupling a gap in r²SCAN is usually too narrow, so it needn't be nearer the real one than the gap without."], "caution": "Some of these results are doubtful; see the notes after them.", "values": {"stable_charges": null, "transition_levels": null, "formation_energy_with_fermi_level_at_valence_band_top_eV": null, "formation_energy_with_fermi_level_in_mid_gap_eV": null}, "structure": {"cell": {"a": 7.001, "c": 9.904}, "sites": [["Bi", "4f", "1/3", "2/3", 0.0265], ["Ge", "6h", 0.2915, 0.0745, 0.25], ["O", "6h", 0.0662, 0.7999, 0.25], ["O", "12i", 0.0787, 0.6507, 0.603]], "relaxed_in": "r²SCAN", "starting_structure": "a measured one from the Crystallography Open Database"}, "ground_state": {"method": "r²SCAN", "program": "our DFT code", "energy_above_hull_meV_per_atom": 21, "magnetic_order": "none"}, "notes_on_the_results": {"notes": ["Charges from +3 to −1 were calculated, in a supercell of 84 atoms whose images lie 9.9 Å apart. There, at one mean-value k-point, away from Γ, VASP relaxed 15 defect structures with PBEsol, and then, with r²SCAN, the best at each charge that the defect held. A relaxation stops, often at its first step in the second functional, once it is predicted to gain under 4 meV more in the first or 8 meV in the second, and that gain is counted. One that runs out of steps may have up to 50 meV left. The size correction (after Kumagai and Oba) uses a static permittivity of 8.5 to 11.9 by axis. Of two sites it is on the one that is lowest at a charge of −1, by 0.30 eV in PBEsol. Its other charges were started only there, and on another site its levels may differ.", "The defect's levels aren't settled, since at a charge of +3 the whole cell rearranged. Started from the same rearrangement, the perfect supercell gains nothing that matters in PBEsol, so the rearrangement is the defect's own, and reaches too far for this cell.", "The study goes on without counting those runs of the defect, so none of the numbers below is settled. That leaves no calculated state at a charge of +3, though one there may be stable. It may lie far lower, so any formation energy below may be far too high, and any charge beyond those that were calculated is a guess. As the Fermi level rises through the gap, the defect's charge goes from +2 to 0, then −1. (+2/0) lies 0.96 eV above the valence-band top and 3.57 eV below the conduction-band bottom. It takes more than one electron at once (negative U), and there the charge +1 lies 0.62 eV higher. (0/−1) lies 1.64 eV above the valence-band top and 2.89 eV below the conduction-band bottom. A missing state could only deepen the acceptor level.", "At a charge of −1, it has 2 Ge at 1.79 Å, where O had 2 Ge at 1.76 Å, and lies 0.3 Å off the site. At a charge of 0, with one unpaired electron and 79% of the atoms' spin on one N, it has 2 Ge at 1.86 Å, where O had 2 Ge at 1.76 Å. At a charge of +2, with one unpaired electron and 72% of the atoms' spin on one N, it has 1 O at 1.38 Å and 1 Ge at 1.93 Å, where O had 2 Ge at 1.76 Å, and lies 0.4 Å off the site, and one O atom has moved 1.4 Å towards the defect's site.", "Formation energy, not settled: 2.54 eV with the Fermi level in mid-gap (1.25 eV at the valence-band top and 0.28 eV at the conduction-band bottom), under the conditions of growth that favour the defect most, with chemical potentials, counted from the elements at 0 K, of −1.03 eV for N and −2.35 eV for O, in equilibrium with elemental Bi, N₂ gas at 1000 K and 1 bar and solid GeO₂ from the Materials Project. These energies put the crystal 21 meV per atom above its competing phases of other formulas, which is within the functional's error, so it is taken as level with them, which narrows the chemical potentials' range or fixes them.", "At a charge of 0 the defect can capture an electron from the conduction-band bottom, which frees 2.89 eV. Its luminescence isn't settled, since its levels aren't, so these numbers are only for information. The atoms then move, by 3.5 amu^½ Å in mass-weighted distance, and give 1.06 eV to phonons, so the emission peaks at 1.83 eV. Of that relaxation, 0.33 eV is the correction for the cell's size, mostly for the ions' polarisation beyond it. The motion and its forces are only those within the cell. By the forces that set off that motion, the phonons' mean energy is 60 meV, and so the Huang–Rhys factor is 18. That makes the band 0.59 eV wide at half its height in the cold, and 0.66 eV at 300 K. The two states' parabolas cross 0.79 eV up, which is the classical barrier to capture without light. Any error in HSE06's gap passes into these energies.", "At a charge of +3 at least one starting structure didn't settle, or rearranged the whole cell, and is left out.", "These further numbers aren't settled. A state at a charge of +3 isn't counted, since the whole cell rearranged. If it is counted, then by r²SCAN's own states, at +3, +2, +1, 0 and −1, (+3/+2) lies 0.24 eV above the valence-band top.", "The remaining notes are on the crystal's structure and ground state.", "Without spin–orbit coupling, a wide gap in r²SCAN of an oxide of Bi is typically within about 10% of the measured edge of absorption."]}, "run_times": {"this_property": ["Our DFT code, r²SCAN single point, 2 runs (28 atoms): 14 s (48 k-points) and 19 s (108 k-points) on 4 vCPUs.", "Our DFT code, HSE06 single point (28 atoms, 18 k-points): 51 s on 16 vCPUs (AMD EPYC).", "Our DFT code, r²SCAN single point with band energies (28 atoms, 48 k-points, bands at 4 k-points): 9 s on 4 vCPUs (Intel Xeon 6975P-C).", "Our DFT code, r²SCAN DFPT Γ-point phonons, permittivity and Born charges with their ground state (28 atoms, 48 k-points, 48-point k-mesh for the density and further k-points of its own for the field's response): 2.8 min on 4 vCPUs (AMD EPYC 9R05).", "pydefect, finite-size charge corrections, 18 runs: 2 to 4 s each on 4 vCPUs, summing to 47 s.", "Its runs, timed or not, include those on the perfect crystal, and any on an element, but not those behind its hull of competing phases."]}}